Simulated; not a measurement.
{"formula": "LaCrSbO6", "space_group": "Cc", "property": "altermagnetism and spin splitting", "method": {"name": "r²SCAN+U (U = 1 eV on Cr)", "program": "dft", "known_error": "Its classing of a given order agreed with a second analysis for all 137 antiferromagnets in our tests, so it is as sure as the calculated order and structure."}, "notes": ["In the calculated order, spins are parallel out to 5.13 Å, and opposed in all of the Cr–Cr pairs at 5.18 Å and in half at 5.98 Å. The real crystal's pattern can be another.", "The values leave out spin–orbit coupling.", "The remaining notes are on the crystal's structure and ground state.", "In our tests on oxides, the gap in r²SCAN with a U missed measured ones by 0.5 eV on average, and was about as often too wide as too narrow.", "r²SCAN+U can choose the wrong magnetic order, or give one to a crystal that really has none.", "With a U, an order of the d orbitals can distort a crystal far more than it really does."], "caution": "The crystal's structure or ground state is in some doubt; see the notes after the results.", "values": {"is_altermagnet": false, "largest_spin_moment_within_a_sphere_μB": 1.69, "best_other_order_less_best_altermagnet_meV_per_magnetic_atom": -2.2}, "structure": {"cell": {"a": 5.131, "b": 8.992, "c": 10.411, "beta": 90.74}, "sites": [["La", "4a", 0, 0.0049, 0], ["Cr", "4a", 0.0004, 0.3355, 0.2501], ["Sb", "4a", 0.0109, 0.3356, 0.75], ["O", "4a", 0.1355, 0.4978, 0.1439], ["O", "4a", 0.1896, 0.1875, 0.1474], ["O", "4a", 0.2118, 0.1878, 0.6447], ["O", "4a", 0.322, 0.3127, 0.3525], ["O", "4a", 0.3288, 0.3145, 0.8561], ["O", "4a", 0.3933, 0.0109, 0.8548]], "relaxed_in": "r²SCAN+U (U = 1 eV on Cr)", "starting_structure": "a calculated one from the Alexandria database"}, "ground_state": {"method": "r²SCAN+U", "program": "dft", "energy_above_hull_meV_per_atom": 22, "magnetic_order": "antiferromagnetic"}, "notes_on_the_results": {"notes": ["It isn't an altermagnet, since a translation takes one spin's atoms to the other's, which makes the two spins' bands the same at every k-point. Of the orders that were searched, the best altermagnet lies 2.2 meV per Cr higher. That compares the best order of each sort on the structure and k-points of the search's rougher runs, and so leaves out what each gains by relaxing.", "The remaining notes are on the crystal's structure and ground state.", "The crystal's relaxation began in space group P-31c with 18 atoms in the primitive cell, and didn't keep that symmetry.", "Learned potentials relaxed some other structures of this formula and put them higher, and DFT didn't calculate them, so one may still be lower."]}}